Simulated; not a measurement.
{"formula": "Pt8Ga3Ge", "space_group": "Pm", "property": "relaxed structure and formation energy", "method": {"name": "r²SCAN", "program": "our DFT code", "known_error": "On alloys and other crystals with few anions or none in our tests, it missed measured formation enthalpies by 0.05 eV per atom and volumes by 1.5% on average. Its competing phases and elements may have used any of our builds. Put on one zero, their energies agreed within 0.13 meV per atom in nine of ten, but about one magnetic run in fifty ended in another state."}, "notes": ["A learned potential took the relaxation's first steps, and DFT finished it. No distortion of lower symmetry was looked for, except any that an order of spins or orbitals brings, so the crystal may be unstable against one.", "The values with spin–orbit coupling rest on a further run, with no atom moved. All the others leave it out. In our tests on six compounds, our DFT code and VASP differed by 0.01 eV per atom on average in the coupling's effect on the formation energy.", "The hull is built from a list of measured and predicted phases of these elements, in the same method. Most of those were relaxed by a learned potential and then loosely by DFT, which in a few left the potential's cell as it was.", "In our tests the cohesive energies of 22 transition metals missed by 0.4 eV per atom on average, and a compound carries its elements' errors in proportion.", "The states at the Fermi level are averaged over about 0.1 eV.", "A label such as Pt1 counts that element's sites, in the structure's order.", "The formation energy is relative to fcc Pt, α-Ga and diamond Ge.", "Our list of phases has no other structure of this formula, so none was compared.", "The relaxed crystal is itself among the listed phases, one from the Materials Project."], "values": {"formation_energy_eV_per_atom": -0.52, "energy_above_hull_meV_per_atom": 28, "cohesive_energy_eV_per_atom": 5.34, "band_gap_eV": 0.0, "states_at_fermi_level_per_eV_per_atom": 0.32, "unenhanced_sommerfeld_coefficient_mJ_per_K2_per_mol_of_atoms": 0.74, "density_g_per_cm3": 16.97, "volume_Å3_per_atom": 15.02, "magnetic_order": "none", "formation_energy_with_spin_orbit_eV_per_atom": -0.476, "band_gap_with_spin_orbit_eV": 0.0, "states_at_fermi_level_with_spin_orbit_per_eV_per_atom": 0.33, "dimensions_of_bonding": 3, "is_polar": true, "nearest_neighbours_Å": {"Pt–Ge": 2.49, "Pt–Ga": 2.52}, "neighbours": {"Pt1": "2 Ge at 2.54 Å, 3 Ga (1 at 2.59 and 2 at 2.93 Å) and 8 Pt at 2.83 to 3.05 Å", "Pt2": "5 Ga (4 at 2.53 to 2.58 and 1 at 3.11 Å) and 8 Pt at 2.83 to 3.05 Å", "Pt3": "3 Ga (2 at 2.55 and 1 at 2.57 Å), 8 Pt at 2.82 to 3.05 Å and 2 Ge at 2.95 Å", "Pt4": "3 Ga (1 at 2.52, 1 at 2.57 and 1 at 3.13 Å), 2 Ge at 2.58 Å and 8 Pt at 2.81 to 3.05 Å", "Pt5": "2 Ge at 2.49 and 3.15 Å, 3 Ga (1 at 2.58 and 2 at 2.63 Å) and 8 Pt at 2.83 to 3.11 Å", "Pt6": "5 Ga (1 at 2.58, 2 at 2.59 and 2 at 2.84 Å) and 8 Pt at 2.83 to 3.12 Å", "Pt7": "4 Ga (1 at 2.54, 2 at 2.61 and 1 at 3.09 Å), 1 Ge at 2.54 Å and 8 Pt at 2.82 to 3.12 Å", "Pt8": "4 Ga (2 at 2.58 and 2 at 2.89 Å), 1 Ge at 2.59 Å and 8 Pt at 2.81 to 3.11 Å", "Ga1 and Ga2": "10 Pt at 2.52 to 3.13 Å", "Ga3": "10 Pt (7 at 2.54 to 2.58 and 3 at 2.93 to 3.09 Å)", "Ge": "10 Pt (7 at 2.49 to 2.59 and 3 at 2.95 to 3.15 Å)"}, "shortest_distances_of_other_pairs_Å": {"Ga–Ga": 3.49, "Ga–Ge": 3.56}, "lowest_mixture_of_other_formulas": [{"formula": "Pt4GaGe", "space_group": "P4/mmm", "share_of_atoms": 0.5, "formation_energy_eV_per_atom": -0.518, "structure_is_by_analogy": true}, {"formula": "Pt2Ga", "space_group": "Pnma", "share_of_atoms": 0.5, "formation_energy_eV_per_atom": -0.576, "structure_is_by_analogy": true}], "energy_above_that_mixture_meV_per_atom": 28}, "structure": {"cell": {"a": 5.608, "b": 4.052, "c": 7.931, "beta": 90.56}, "sites": [["Pt", "1a", 0, 0, 0], ["Pt", "1a", 0.1042, 0, 0.3778], ["Pt", "1a", 0.4926, 0, 0.1145], ["Pt", "1a", 0.6124, 0, 0.7403], ["Pt", "1b", 0.3095, 0.5, 0.8819], ["Pt", "1b", 0.4042, 0.5, 0.5116], ["Pt", "1b", 0.7972, 0.5, 0.2365], ["Pt", "1b", 0.9056, 0.5, 0.6105], ["Ga", "1a", 0.166, 0, 0.6959], ["Ga", "1a", 0.6568, 0, 0.418], ["Ga", "1b", 0.2475, 0.5, 0.2042], ["Ge", "1b", 0.7508, 0.5, 0.9171]], "relaxed_in": "r²SCAN", "before_relaxation": {"source": "a calculated one from the Materials Project", "space_group": "Pm", "cell": {"a": 5.587, "b": 4.126, "c": 8.002, "beta": 90.14}, "sites": [["Pt", "1a", 0, 0, 0], ["Pt", "1a", 0.1082, 0, 0.3721], ["Pt", "1a", 0.4966, 0, 0.0992], ["Pt", "1a", 0.6103, 0, 0.7292], ["Pt", "1b", 0.3076, 0.5, 0.8734], ["Pt", "1b", 0.4082, 0.5, 0.5056], ["Pt", "1b", 0.8003, 0.5, 0.2264], ["Pt", "1b", 0.9069, 0.5, 0.5975], ["Ga", "1a", 0.1552, 0, 0.6924], ["Ga", "1a", 0.6501, 0, 0.4046], ["Ga", "1b", 0.2591, 0.5, 0.1985], ["Ge", "1b", 0.7579, 0.5, 0.9041]]}}, "notes_on_the_results": {"notes": ["No lower state came from starting with parallel spins."]}, "run_times": {"relaxation_and_ground_state": ["Our DFT code, r²SCAN single point, 2 runs (12 atoms): 21 s (48 k-points, spin-polarised) and 21 s (180 k-points, light settings) on 4 vCPUs (AMD EPYC).", "Our DFT code, r²SCAN single point, 3 runs (12 atoms): from 11 s (180 k-points, spin-polarised, light settings) to 17 s (500 k-points) on 16 vCPUs (AMD EPYC), summing to 44 s.", "Our DFT code, r²SCAN relaxation (12 atoms, 210 k-points, 5 steps): 21 s on 16 vCPUs (AMD EPYC).", "Our DFT code, r²SCAN single point with band energies (12 atoms, 252 k-points, bands at 344 k-points): 44 s on 16 vCPUs (AMD EPYC).", "Our DFT code, r²SCAN single point with density of states (12 atoms, 96 k-points, 768-point k-mesh for the density of states): 21 s on 16 vCPUs (AMD EPYC).", "Our DFT code, r²SCAN+SOC single point with density of states (12 atoms, 96 k-points, 768-point k-mesh for the density of states): 85 s on 16 vCPUs (AMD EPYC).", "Together these used 60 vCPU-minutes."]}}